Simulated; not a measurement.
{"stack_from_the_bottom_up": "Ir(111) | about 7.5 C atoms per nm² | Ir(111)", "subject": "The electrical resistance and the adhesion of a join that holds foreign atoms, such as an etch, a precursor or the air leaves, as at the floor of a via in a chip's wiring.", "series": ["Conductors on both sides of about 7.5 C atoms per nm² (what changes is the conductor)", "C between two crystals of Ir(111) (what changes is its amount)", "About 7.5 foreign atoms per nm² between two crystals of Ir(111) (what changes is their element)"], "method": {"structure": "Plane-wave PAW r²SCAN in our DFT code, at 0 K, with a smooth cutoff centred on 570 eV and no spin–orbit coupling. The slab has 94 atoms and 58 Å², with vacuum beyond it and a dipole correction. Its crystals share one plane lattice, at which each bulk was relaxed along the normal. Each lead's outer planes keep that bulk's spacing, and the upper ones move as one block. The rest was relaxed with 12 k-points in the plane and 0.2 eV of Gaussian smearing, without spin.", "search": "The learned potentials PET-MAD-XS and PET-MAD proposed forms, in 855 relaxations and short anneals. Those varied each crystal's translation and twin, the foreign atoms' places, and the number of each lead's atoms at its face (by whole formula units), which come from or go to its bulk. 3 of 4 independent searches ended within 0.01 J/m² of PET-MAD's lowest. r²SCAN relaxed 13 forms, and the lowest that kept both leads' crystals whole is given, whose start PET-MAD had put 0.02 J/m² over its own. The faces, their orientation and the repeat were chosen, and the foreign atoms were kept at the join and from forming a gas's molecules, so their loss wasn't tried.", "resistance": "Landauer transmission at zero bias between two semi-infinite perfect crystals, from plane-wave PAW DFT in our DFT code, in r²SCAN, PBEsol, LAK (the meta-GGA of Lebeda, Aschebrock and Kümmel) and PBEsol+SOC (with spin–orbit coupling), all on one structure. The junction's potential comes from a slab of 184 atoms, with about 15 Å or more of each crystal, k-points that span 38 Å or more, a Gaussian smearing of 0.1 eV and no search for lower electronic states. Each crystal's potential comes from a bulk run of its own. The plane waves fade out smoothly around 570 eV in r²SCAN, 390 eV in PBEsol, 570 eV in LAK and 390 eV in PBEsol+SOC. The conductance per area, G, is averaged over the electrons' energies at 300 K, with the atoms at rest, and is summed over 100 inequivalent k-points in r²SCAN, on a fixed mesh of 14×14. With G₁ and G₂ the perfect crystals' ballistic conductances, the specific resistance is 1/G − (1/G₁ + 1/G₂)/2, a formula that takes the arriving electrons' directions to be randomised. 1 fΩ m² is 10⁻¹⁵ Ω m².", "adhesion": "The work of separation is the least that was found for a cut at the join, with the foreign atoms free to take any place on either face, so a fast crack may need more. The leads' atoms only relax after each such move, though that can rebuild a face. None comes from or goes to the bulk on parting, so the faces keep any vacancies of the join. The potentials relaxed 811 partings, and r²SCAN their best 6. Those came from two independent searches, whose works agreed within 0.01 J/m². They tried other places for the foreign atoms only in cuts that ran among them or within about a plane of the nearest, though then from any depth, and only relaxed the other cuts. Each half keeps the stack's plane lattice, and was shaken and relaxed by r²SCAN, with no other search for reconstructions. The energies are single points with 28 k-points and 0.15 eV of smearing, extrapolated to none, each with a search for lower electronic states, which tries other magnetic orders in r²SCAN only. PBEsol and RPBE use r²SCAN's structures, scaled evenly to their own mean volume of the two leads."}, "checks_and_errors": {"resistance": "This method missed its lab check. On sharp joins of 27 pairs of elemental metals, the main method differed from the resistances measured in cold, mostly sputtered multilayers by a factor of 1.8 on average, with 16 too high, and several off by over threefold. A magnet counted by a quarter of the sum of its two spins' resistances. Without the 4 pairs that mix most in those samples the mean factor was 1.6. Where two pairs' measurements differ by over 75%, it ordered them rightly 83% of the time. Through a layer of h-BN it was many orders of magnitude under the one measurement, whose transferred sheet may not have been in clean contact. We found no usable measurement for a conducting liner, a residue or a compound's join. As a second code, SIESTA with TBtrans repeated 88 of our smaller junctions in PBEsol, on the same structures and by the same formula. Of those, 53 had a liner or residue, and 81 were drawn at random. It gave no result on 2 more. It hadn't finished 2 more. Our DFT code's whole resistance differed from SIESTA's by a median 1.9%, and by at most 17%.", "adhesion": "Works of adhesion missed our lab check, on 12 similar pairs, nearly all with Cu. Clean cells at 0 K differed from the measurements, most of which were made hot, by 99% of their size on average (10 too high).", "our_tests_of_these_stacks": "In 12 stacks, longer leads with refined k-points moved the resistance by under 4%, but by 9% through graphene. In eight, denser k-points moved the work by under 1%. The structure is far less sure. Nearly tied forms have differed twofold in resistance. In ten such joins a repeat of 1.6 to 2 times the area, with nearly the same amount, changed the resistance by a median 11% and by up to 33%. It changed the work by a median 11% and by up to 43%, except that the weakest join's doubled. Those changes include any misses of the searches. In 12 drawn at random, a search of twice the effort from another seed ended over 0.01 J/m² lower twice and higher twice, by up to 0.09 J/m² (about 4% of a typical work). ", "limits": "A join with foreign atoms is in the lowest form that was found with the conductors' faces free to rearrange, and not as a process would leave it. Leads of one conductor are aligned or twinned, so their clean join has no ordinary grain boundary and little or no resistance, whereas two conductors' has its own. The repeat is too small for wide islands. Semilocal functionals can make an oxide or a halide conduct too well."}, "layers_in_r²SCAN": {"lower Ir": {"crystal": "fcc", "surface_cells": 9, "principal_strains_in_the_plane_percent": [0.0, 0.0], "strain_along_the_normal_percent": 0.0}, "C": {"atoms": {"C": 4}, "atoms_per_nm2": 6.9, "range_of_their_heights_A": 0.07}, "upper Ir": {"crystal": "fcc", "surface_cells": 9, "principal_strains_in_the_plane_percent": [0.0, 0.0], "strain_along_the_normal_percent": 0.0, "least_angle_between_its_closest_rows_and_those_of_the_crystal_below_deg": 0, "orientation": "the lower lead's"}, "the_conductor's_atoms_at_the_join_beyond_two_perfect_faces": 0}, "resistance": {"by_method": {"r²SCAN": {"specific_resistance_fOhm_m2": 0.619, "conductance_per_fOhm_m2": 0.872, "perfect_crystal's_ballistic_conductance_per_fOhm_m2": 1.9, "percent_of_channels_reflected": 54.0, "change_in_the_resistance_on_every_other_k_point_percent": -2.0}, "PBEsol": {"specific_resistance_fOhm_m2": 0.566, "conductance_per_fOhm_m2": 0.9141, "perfect_crystal's_ballistic_conductance_per_fOhm_m2": 1.9, "percent_of_channels_reflected": 51.8, "change_in_the_resistance_on_every_other_k_point_percent": -2.3}, "LAK": {"specific_resistance_fOhm_m2": 0.677, "conductance_per_fOhm_m2": 0.8233, "perfect_crystal's_ballistic_conductance_per_fOhm_m2": 1.86, "percent_of_channels_reflected": 55.7, "change_in_the_resistance_on_every_other_k_point_percent": -2.9}, "PBEsol+SOC": {"specific_resistance_fOhm_m2": 0.648, "conductance_per_fOhm_m2": 0.8332, "perfect_crystal's_ballistic_conductance_per_fOhm_m2": 1.81, "percent_of_channels_reflected": 54.0, "change_in_the_resistance_on_every_other_k_point_percent": -0.3}}, "range_across_methods_as_percent_of_their_mean": 17.6, "what_it_adds_to_a_via_of_10_by_10_nm_in_r²SCAN_ohm": 6.19}, "adhesion": {"the weakest cut": {"work_of_separation_J_m2": {"r²SCAN": 3.53, "PBEsol": 3.88, "RPBE": 2.69}, "C_atoms_on_each_half": {"lower": 2, "upper": 2}, "outer_layers_of_each_relaxed_half_ending_at_its_face": {"lower": "9 Ir / 9 Ir / 2 C", "upper": "9 Ir / 9 Ir / 2 C"}, "work_functions_of_the_parted_faces_in_r²SCAN_eV": {"lower half": 5.74, "upper half": 5.74}}}, "other_low_forms": [{"upper_lead's_orientation": "turned by 180° about the normal from the given form's", "r²SCAN_energy_over_the_given_form_J_m2": 0.009, "r²SCAN_specific_resistance_fOhm_m2": 0.574}, {"r²SCAN_energy_over_the_given_form_J_m2": 0.021, "r²SCAN_specific_resistance_fOhm_m2": 0.654}], "with_copper_for_comparison": {"Cu(111) | about 7.5 C atoms per nm² | Cu(111)": {"specific_resistance_fOhm_m2": {"r²SCAN": 0.567, "PBEsol": 0.557, "LAK": 0.581}, "work_of_separation_J_m2": {"r²SCAN": 2.4, "PBEsol": 2.69, "RPBE": 1.56}}}, "bonds_and_charges_in_r²SCAN": {"C": {"its_atoms": {"C": {"atoms": 4, "mean_bader_charge_e": -0.62}}, "their_neighbours": {"C-C": {"shortest_A": 2.87}, "C-Ir": {"shortest_A": 2.04, "within_2.6_A": {"for_each_atom": 6.0, "mean_A": 2.1}}}, "the_leads'_atoms_that_it_touches_beyond_that_range": {"Ir": {"atoms": 18, "mean_bader_charge_e": 0.14}}}, "the leads' deeper relaxed planes": {"lower Ir": {"Ir": {"atoms": 18, "mean_bader_charge_e": 0.0}}, "upper Ir": {"Ir": {"atoms": 18, "mean_bader_charge_e": 0.0}}}, "net_bader_charge_e_per_nm2": {"C": -4.3}}, "notes": ["From the bottom up, the repeat's layers of atoms around the C are 9 Ir / 9 Ir / 4 C / 9 Ir / 9 Ir, with 2.2, 1.4, 1.4 and 2.2 Å between their mean heights. The plane there that the fewest bonds between the leads' atoms cross has 33% as many as in the lower crystal, counting a bond as fading from 2.8 to 3.13 Å."], "structure": {"about": "The relaxed slab. Its first 18 atoms and its next 18 are perfect crystal, which the lower and the upper lead continue.", "cell_A": [[8.1564, 0.0, 0.0], [-4.0782, 7.0637, 0.0], [0.0, 0.0, 34.0]], "atoms_A": [["Ir", 2.719, 3.139, 8.72], ["Ir", 1.359, 5.494, 8.72], ["Ir", 4.078, 0.785, 8.72], ["Ir", 5.438, 3.139, 8.72], ["Ir", 4.078, 5.494, 8.72], ["Ir", 6.797, 0.785, 8.72], ["Ir", 0.0, 3.139, 8.72], ["Ir", -1.359, 5.494, 8.72], ["Ir", 1.359, 0.785, 8.72], ["Ir", 1.359, 3.924, 6.5], ["Ir", 0.0, 6.279, 6.5], ["Ir", 2.719, 1.57, 6.5], ["Ir", 4.078, 3.924, 6.5], ["Ir", 2.719, 6.279, 6.5], ["Ir", 5.438, 1.57, 6.5], ["Ir", -1.359, 3.924, 6.5], ["Ir", -2.719, 6.279, 6.5], ["Ir", 0.0, 1.57, 6.5], ["Ir", 5.443, 3.137, 24.79], ["Ir", 4.083, 5.492, 24.79], ["Ir", 6.802, 0.783, 24.79], ["Ir", 0.005, 3.137, 24.79], ["Ir", -1.354, 5.492, 24.79], ["Ir", 1.364, 0.783, 24.79], ["Ir", 2.724, 3.137, 24.79], ["Ir", 1.364, 5.492, 24.79], ["Ir", 4.083, 0.783, 24.79], ["Ir", -1.354, 2.352, 27.01], ["Ir", -2.714, 4.707, 27.01], ["Ir", 0.005, -0.002, 27.01], ["Ir", 1.364, 2.352, 27.01], ["Ir", 0.005, 4.707, 27.01], ["Ir", 2.724, -0.002, 27.01], ["Ir", 4.083, 2.352, 27.01], ["Ir", 2.724, 4.707, 27.01], ["Ir", 5.443, -0.002, 27.01], ["Ir", 6.798, 0.75, 15.378], ["Ir", 5.414, 3.125, 15.395], ["Ir", 4.049, 5.51, 15.378], ["Ir", 1.343, 0.774, 15.378], ["Ir", 0.022, 3.126, 15.397], ["Ir", -1.359, 5.518, 15.396], ["Ir", 4.095, 0.775, 15.379], ["Ir", 2.72, 3.157, 15.379], ["Ir", 1.391, 5.511, 15.379], ["Ir", 5.428, 1.56, 13.147], ["Ir", 4.066, 3.92, 13.148], ["Ir", 2.718, 6.277, 13.109], ["Ir", 0.007, 1.559, 13.147], ["Ir", -1.36, 3.923, 13.122], ["Ir", -2.724, 6.289, 13.147], ["Ir", 2.718, 1.568, 13.118], ["Ir", 1.369, 3.92, 13.147], ["Ir", 0.002, 6.288, 13.147], ["Ir", 4.083, 2.357, 10.927], ["Ir", 2.718, 4.709, 10.901], ["Ir", 5.438, -0.001, 10.901], ["Ir", -1.36, 2.355, 10.927], ["Ir", -2.718, 4.707, 10.927], ["Ir", 0.0, -0.001, 10.9], ["Ir", 1.354, 2.357, 10.927], ["Ir", -0.002, 4.708, 10.928], ["Ir", 2.719, -0.007, 10.927], ["Ir", 1.406, 5.518, 18.129], ["Ir", 4.081, 0.784, 18.125], ["Ir", 2.722, 3.137, 18.125], ["Ir", 4.04, 5.517, 18.129], ["Ir", 6.801, 0.735, 18.129], ["Ir", 5.411, 3.121, 18.128], ["Ir", -1.355, 5.526, 18.129], ["Ir", 1.363, 0.784, 18.123], ["Ir", 0.033, 3.122, 18.129], ["Ir", 2.726, 4.711, 20.365], ["Ir", 5.447, -0.001, 20.365], ["Ir", 4.09, 2.357, 20.368], ["Ir", -2.712, 4.708, 20.39], ["Ir", 0.004, -0.002, 20.364], ["Ir", -1.353, 2.355, 20.39], ["Ir", 0.006, 4.709, 20.391], ["Ir", -1.353, 7.056, 20.367], ["Ir", 1.359, 2.358, 20.367], ["Ir", 4.081, 3.921, 22.588], ["Ir", 2.725, 6.278, 22.608], ["Ir", 5.44, 1.568, 22.588], ["Ir", -1.353, 3.923, 22.589], ["Ir", -2.714, 6.28, 22.587], ["Ir", 0.008, 1.566, 22.587], ["Ir", 1.369, 3.921, 22.588], ["Ir", 0.006, 6.282, 22.588], ["Ir", 2.724, 1.568, 22.594], ["C", 0.081, 4.754, 16.783], ["C", 2.719, 1.568, 16.709], ["C", 5.365, 4.753, 16.783], ["C", 6.8, 2.266, 16.783]]}, "run_times": ["r²SCAN relaxation of a bulk crystal, in our DFT code (1 atoms): 6 s on 8 vCPUs (AMD EPYC).", "r²SCAN relaxation of the bulk crystals on their common plane lattice, in our DFT code (1 atoms): 10 s on 8 vCPUs (AMD EPYC).", "search for the stack's forms with the learned potentials PET-MAD-XS and PET-MAD, 4 runs (94 atoms): 1,129 to 2,306 s each on 16 vCPUs (AMD EPYC).", "r²SCAN relaxation of the stack, in our DFT code, 11 runs (93 to 94 atoms): 13 to 32 s each on one H200.", "r²SCAN relaxation of the stack, in our DFT code, 2 runs (94 atoms): 17 to 22 s each on one H100.", "r²SCAN single point of a strained bulk crystal, in our DFT code (1 atoms): 11 s on 8 vCPUs (AMD EPYC).", "r²SCAN single point, in our DFT code, 4 runs (47 to 94 atoms): 41 to 59 s each on one H200.", "r²SCAN single point, in our DFT code (94 atoms): 67 s on one H100.", "search for the weakest cut with the learned potentials PET-MAD-XS and PET-MAD, 2 runs (94 atoms): 209 to 219 s each on 16 vCPUs (AMD EPYC, Intel Xeon).", "r²SCAN relaxation of one of the parted halves, in our DFT code, 11 runs (46 to 48 atoms): 9 to 13 s each on one H200.", "r²SCAN relaxation of one of the parted halves, in our DFT code (46 atoms): 14 s on one H100.", "PBEsol relaxation of a bulk crystal, in our DFT code (1 atoms): 5 s on 8 vCPUs (AMD EPYC).", "PBEsol single point, in our DFT code, 3 runs (47 to 94 atoms): 16 to 29 s each on one H200.", "RPBE relaxation of a bulk crystal, in our DFT code (1 atoms): 5 s on 8 vCPUs (AMD EPYC).", "RPBE single point, in our DFT code, 3 runs (47 to 94 atoms): 20 to 30 s each on one H200.", "r²SCAN transmission in our DFT code (184 atoms): 105 s on one H100.", "PBEsol transmission in our DFT code (184 atoms): 73 s on one H200.", "LAK transmission in our DFT code (184 atoms): 105 s on one H200.", "PBEsol+SOC transmission in our DFT code (184 atoms): 361 s on one H200.", "r²SCAN transmission in our DFT code, 2 runs (184 atoms): 95 to 103 s each on one H200."]}